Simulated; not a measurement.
{"formula": "Ni5SnO4(BO3)2", "space_group": "Pnma", "property": "lattice thermal conductivity", "of": {"temperature_K": 300}, "method": {"name": "the phonons' Boltzmann equation with three-phonon, four-phonon and isotope scattering but none by spins, and wave-like tunnelling between branches, on forces from r²SCAN+U", "program": "The DFT code, phono3py 4.13 and FourPhonon 1.3, with our own scripts for the force constants", "known_error": "Our test against measurement left out runs that failed such a check."}, "notes": ["The forces are those of the antiferromagnetic state that was calculated, at 0 K. Heat that the spins carry is left out, and so is their scattering of phonons. That scattering would lower the lattice's part, above all where the spins are disordered. In our test at 300 K, MnF₂, MnO and MnTe, and NiO and Fe₂O₃ with a U, came out at 0.7 to 1.4 times their measured conductivities, but Cr₂O₃ at 3.4 times.", "The crystal is taken as perfectly ordered, and any mixing of its elements on one kind of site, as in a solid solution, would usually lower the conductivity, and greatly if their masses differ widely.", "An element's sites are numbered in the order in which the structure lists them.", "Wavevectors q are in the reciprocal axes of the conventional cell.", "The values leave out spin–orbit coupling.", "The remaining notes are on the crystal's structure and ground state.", "In our tests on oxides of divalent Mn or Ni, the gap in r²SCAN with a U was mostly too narrow, by up to 1.8 eV.", "r²SCAN+U can choose the wrong magnetic order, or give one to a crystal that really has none."], "caution": "Some of these results are doubtful; see the notes after them.", "values": {"conductivity_W_per_m_K": null}, "structure": {"cell": {"a": 9.314, "b": 6.115, "c": 12.295}, "sites": [["Ni", "4a", 0, 0, 0], ["Ni", "4c", 0.0091, 0.25, 0.499], ["Ni", "4c", 0.2601, 0.25, 0.386], ["Ni", "8d", 0.0024, 0.5046, 0.7176], ["Sn", "4c", 0.2404, 0.25, 0.8837], ["B", "4c", 0.2272, 0.25, 0.1423], ["B", "4c", 0.2773, 0.25, 0.6365], ["O", "4c", 0.13, 0.25, 0.6411], ["O", "4c", 0.1505, 0.25, 0.0439], ["O", "4c", 0.1509, 0.25, 0.2377], ["O", "4c", 0.3531, 0.25, 0.5409], ["O", "4c", 0.3535, 0.25, 0.7347], ["O", "4c", 0.3752, 0.25, 0.1409], ["O", "8d", 0.1045, 0.0006, 0.8568], ["O", "8d", 0.1114, 0.51, 0.4221]], "relaxed_in": "r²SCAN+U (U = 2.4 eV on Ni)", "starting_structure": "a measured one from the Crystallography Open Database"}, "ground_state": {"method": "r²SCAN+U", "program": "dft", "energy_above_hull_meV_per_atom": 0, "magnetic_order": "antiferromagnetic"}, "notes_on_the_results": {"notes": ["The conductivity isn't settled, since the mesh of phonons is too coarse for it.", "The solution itself came to 10.3 W/(m K), as a mean over directions. That and the figures below may be far off, and count as no values. The force constants were fitted to the forces in 36 randomly displaced supercells, with Born charges found by perturbation theory with PBEsol+U, on the crystal as relaxed in that, with a U of 6.2 eV on Ni.", "By direction, the solution came to 9.37 W/(m K) along a, 11.0 along b and 10.5 along c.", "The heat capacity is 2.96 MJ/(m³ K). In displacements as large as classical thermal motion's, the cubic forces are 14% of the harmonic ones. The strongest bonds set that figure, which says little of a loosely held atom. Over all the modes, most of which carry little heat, the phonons' widths are on average 1.4% of their frequencies. Four-phonon collisions make 4% of the scattering of those that carry the heat.", "Half of the heat is carried by phonons below 72 cm⁻¹, and nine tenths below 124, in a spectrum that reaches 1345 and whose widest gap runs from 945 to 1169. Half is carried by free paths of over 91 nm, in modes that hold 0.53% of the heat capacity. Half is carried by phonons that are faster than 3.7 km/s, and half by those that live longer than 18 ps. These medians follow whichever modes still carry the heat, so more scattering can raise them.", "By frequency, 9% of the heat is carried below 40 cm⁻¹, and from there, in steps of 20 cm⁻¹, the shares are 13, 35, 24, 8, 2, 2, 1 and 1%, with 5% above 200. By branch, counted from the lowest at each wavevector, the first 6 carry 24, 24, 11, 11, 7 and 8%, and the other 210 together 15%.", "These are the 8 modes with the largest shares of the heat on this mesh of 45 wavevectors, each with its number of equivalent wavevectors, its frequency, speed and lifetime, and their joint share: branch 4 at q = (0, 0, 1/3), ×2, 72 cm⁻¹, 7.7 km/s, 31 ps, 7.6%; branch 1 at q = (1/3, 1/5, 1/3), ×8, 69 cm⁻¹, 3.5 km/s, 35 ps, 6.6%; branch 2 at q = (1/3, 1/5, 0), ×4, 63 cm⁻¹, 3.7 km/s, 48 ps, 6.1%; branch 6 at q = (1/3, 0, 0), ×2, 88 cm⁻¹, 6.8 km/s, 18 ps, 5.2%; branch 5 at q = (0, 1/5, 1/3), ×4, 92 cm⁻¹, 6.2 km/s, 16 ps, 5.0%; branch 3 at q = (0, 1/5, 0), ×2, 73 cm⁻¹, 6.5 km/s, 22 ps, 4.7%; branch 1 at q = (0, 0, 1/3), ×2, 27 cm⁻¹, 2.9 km/s, 130 ps, 4.6%; branch 2 at q = (1/3, 0, 1/3), ×4, 64 cm⁻¹, 4.0 km/s, 26 ps, 3.9%. The modes nearest Γ also stand for the longer waves that the mesh misses, so their shares, and those of the lowest frequencies, depend on the mesh.", "It would be 4% higher without four-phonon scattering, 4% higher with one isotope of each element, and the same by relaxation times. Tunnelling between modes gives 5% of it, or 0.55 W/(m K), which is left out of the shares of the heat above. Our own correction for the longest sound waves, which phono3py's mesh samples poorly, gives 23% of the conductivity. In grains of 100 nm, whose walls scatter every phonon, it is 5.58 W/(m K), or 54% as much. That includes 0.55 W/(m K) of tunnelling, which was calculated again with the walls' scattering added to the modes' widths. Of the heat in those grains, tunnelling aside, half is carried below 87 cm⁻¹ and nine tenths below 184, and the lowest three branches carry 51%. With tunnelling, the conductivity within such a grain is 5.13 W/(m K) along a, 6.41 along b and 5.19 along c. Tunnelling isn't calculated again for the mean values without four-phonon scattering and with one isotope of each element, but is held at 0.55 W/(m K).", "By the fitted force constants, the lowest optical mode at Γ is 70 cm⁻¹, moving the atoms mostly along b, with 50% of its kinetic energy on Ni (17% on Ni1 and 13% on Ni2), 26% on Sn and 23% on O; and the lowest mode of the waves that double the cell, at q = (0, 0, 1/2), is 40 cm⁻¹, moving the atoms mostly along b, with 50% of its kinetic energy on Ni (19% on Ni4 and 11% on Ni1), 26% on O and 21% on Sn. Under 40 cm⁻¹ the fit can be off by tens of cm⁻¹, and can hide a weak instability. A mode can be low because its atoms are heavy, so these shares needn't show which atom is held most loosely.", "A separate calculation of its harmonic spectrum, by frozen waves, found no imaginary mode at its own wavevectors."]}, "run_times": {"this_property": ["Drawing of randomly displaced supercells: 8 s on 4 vCPUs (Intel Xeon).", "r²SCAN+U single point, 40 runs (spin-polarised): from 76 s (216 atoms, 2 k-points) to 14 min (360 atoms, 4 k-points) on 16 vCPUs (Intel Xeon), summing to 2.7 h.", "PBEsol+U single point, 2 runs (72 atoms, spin-polarised): 17 s (12 k-points) and 67 s (60 k-points) on 16 vCPUs (Intel Xeon).", "PBEsol+U relaxation (72 atoms, 12 k-points, spin-polarised, 5 steps): 62 s on 16 vCPUs (Intel Xeon).", "PBEsol+U single point with band energies, 2 runs (72 atoms, 60 k-points, spin-polarised): 39 s (bands at 19 k-points) and 4.8 min (bands at 67 k-points) on 16 vCPUs.", "PBEsol+U DFPT permittivity and Born charges with their ground state (72 atoms, 12 k-points, further k-points of its own for the field's response, spin-polarised): 11 min on 16 vCPUs (Intel Xeon).", "phono3py and FourPhonon, phonon Boltzmann transport with three-phonon scattering and randomly sampled four-phonon processes, after a fit of force constants to given forces (72 atoms, 45 three-phonon q-points): 19 min on 16 vCPUs (AMD EPYC).", "Together these used 53 vCPU-hours."]}}